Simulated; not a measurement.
{"conductor": "TaN (WC type)", "space_group": "P-6m2 (187)", "shape": "a free-standing (10-10) film whose faces are the two unlike sides of one cut, with the upper ending in Ta", "atoms_in_the_bare_cut's_repeat": "Ta12N12", "nominal_thickness_nm_at_r²SCAN's_lattice": 3.05, "series": ["The (10-10) films of TaN (WC type) whose faces are the two unlike sides of one cut, with the upper ending in Ta", "Conductors' bare films of about 3 nm in thickness"], "about": "The ballistic conductance counts the channels that are open along the current, with the atoms at rest. It's the most that this perfect periodic structure could pass, with ideal contacts, and isn't a resistivity: a real line conducts far less once it's longer than a mean free path, and roughness can scatter its surface's states most.", "method": "Plane-wave PAW DFT in VASP, in r²SCAN, PBEsol, RPBE and PBEsol+SOC, at 450 eV, with the datasets N and Ta_pv, about 15 Å of vacuum and no dipole correction. The structure is r²SCAN's, and in PBEsol and RPBE it's scaled evenly to that method's own bulk volume, without being relaxed again. PBEsol+SOC adds spin–orbit coupling to PBEsol's converged potential, without further self-consistency. The self-consistent run, which gives the work function, has a Gaussian smearing of 0.06 eV, and k-points that span 60 Å or more. In its fixed potential we took the bands and their slopes at 1126 k-points in r²SCAN, on a mesh that is 2 times as fine near the Fermi level. Our own script then continued each level linearly across its cell of that mesh, found the chemical potential at 300 K, and averaged the number of open channels over the electrons' energies. The bulk's values are calculated likewise, along the same direction. The nominal thickness is that of a layer that holds the conductor's atoms at the bulk's mean volume for an atom. The excess energy is at 0 K, over as much of the bulk crystal as its atoms make. 1 fΩ m² is 10⁻¹⁵ Ω m², and one quantum is 77.5 µS.", "structure_found_by": "It's a flat cut through the crystal. It keeps r²SCAN's bulk lattice along its plane, in the shortest repeat. PBEsol relaxed all its atoms, both as cut and from a shaken start with no symmetry. The shaken one ended no lower, to within 8 meV, so r²SCAN then relaxed the other. Longer repeats and other packings weren't searched, so it needn't be the lowest form, and a real film might reconstruct or break up. r²SCAN's relaxation has 0.1 eV of smearing, and k-points that span 40 Å or more. With those it also tried a start with parallel moments and one with mixed signs. No moment of 0.1 μB stayed that lowers the cell by 3 meV, so the final runs start with no spin.", "tests": "Our sums gave free electrons' exact conductance within 1% in one, two and three dimensions, but they can miscount at a node or a small gap, usually upwards, unless the mesh there is very fine. Several metals' bulk conductances are within about 1% of those that a second code, our DFT code, gave by another method, and CoSi's and CuAl2's within 3%. A finer mesh moved most tested bulks' by at most about 1%. In seven films, of Cu, Ru, Mo, NiAl, MoP, CoSi and NbAs, a cutoff of 600 eV, 5 Å more vacuum, denser k-points or a finer mesh for the bands moved r²SCAN's conductance by at most 1.1%, its excess energy by 0.4% and its work function by 0.03 eV (0.7%). ", "lab_check": "The conductance hasn't been checked against measurements. The work functions missed our check, on 24 clean faces of ten elements, in films of 1.5 nm or more, against Derry, Kern and Worth's recommended values (as arXiv:1902.07811 quotes them). On average r²SCAN's were 0.28 eV (5.9%) off, PBEsol's 0.20 eV (4.2%) and RPBE's 0.41 eV (8.7%), mostly too low, where our mark was 5%. Their changes between faces were 38 to 43% off, against a mark of 35%, though about 89% had the right sign.", "results": {"r²SCAN": {"ballistic_conductance_along": {"[0001]": {"in_quanta_of_2e2_over_h_per_nm_of_width": 7.09, "per_area_of_the_cross_section_per_fOhm_m2": 0.18, "the_bulk's_per_fOhm_m2": 0.0236, "over_the_bulk's": 7.63, "quanta_with_the_chemical_potential_shifted_by_eV": {"-0.2": 11.2, "-0.1": 8.87, "+0.1": 5.76, "+0.2": 4.97}, "conductivity_over_the_bulk's_if_all_states_had_one_lifetime": 7.74}, "[1-210]": {"in_quanta_of_2e2_over_h_per_nm_of_width": 10.4, "per_area_of_the_cross_section_per_fOhm_m2": 0.265, "the_bulk's_per_fOhm_m2": 0.0358, "over_the_bulk's": 7.4, "quanta_with_the_chemical_potential_shifted_by_eV": {"-0.2": 13.0, "-0.1": 11.2, "+0.1": 8.87, "+0.2": 7.27}, "conductivity_over_the_bulk's_if_all_states_had_one_lifetime": 7.54}}, "density_of_states_at_the_chemical_potential_per_eV_and_atom_of_the_conductor": 0.157, "the_bulk's_density_of_states": 0.0277, "mean_of_the_two_faces'_work_functions_eV": 5.51, "excess_energy_eV_per_atom": 0.134, "excess_energy_per_nominal_surface_J_m2": 3.05}, "PBEsol": {"lengths_scaled_by": 0.9952, "ballistic_conductance_along": {"[0001]": {"in_quanta_of_2e2_over_h_per_nm_of_width": 7.42, "per_area_of_the_cross_section_per_fOhm_m2": 0.189, "the_bulk's_per_fOhm_m2": 0.032, "over_the_bulk's": 5.92, "quanta_with_the_chemical_potential_shifted_by_eV": {"-0.2": 11.4, "-0.1": 10.4, "+0.1": 6.21, "+0.2": 5.15}, "conductivity_over_the_bulk's_if_all_states_had_one_lifetime": 5.7}, "[1-210]": {"in_quanta_of_2e2_over_h_per_nm_of_width": 10.8, "per_area_of_the_cross_section_per_fOhm_m2": 0.275, "the_bulk's_per_fOhm_m2": 0.0464, "over_the_bulk's": 5.93, "quanta_with_the_chemical_potential_shifted_by_eV": {"-0.2": 13.9, "-0.1": 13.0, "+0.1": 9.11, "+0.2": 7.01}, "conductivity_over_the_bulk's_if_all_states_had_one_lifetime": 6.06}}, "density_of_states_at_the_chemical_potential_per_eV_and_atom_of_the_conductor": 0.171, "the_bulk's_density_of_states": 0.0345, "mean_of_the_two_faces'_work_functions_eV": 5.45, "excess_energy_eV_per_atom": 0.133, "excess_energy_per_nominal_surface_J_m2": 3.04}, "RPBE": {"lengths_scaled_by": 1.0087, "ballistic_conductance_along": {"[0001]": {"in_quanta_of_2e2_over_h_per_nm_of_width": 7.21, "per_area_of_the_cross_section_per_fOhm_m2": 0.181, "the_bulk's_per_fOhm_m2": 0.028, "over_the_bulk's": 6.48, "quanta_with_the_chemical_potential_shifted_by_eV": {"-0.2": 11.1, "-0.1": 9.56, "+0.1": 5.95, "+0.2": 4.99}, "conductivity_over_the_bulk's_if_all_states_had_one_lifetime": 6.43}, "[1-210]": {"in_quanta_of_2e2_over_h_per_nm_of_width": 10.5, "per_area_of_the_cross_section_per_fOhm_m2": 0.264, "the_bulk's_per_fOhm_m2": 0.0413, "over_the_bulk's": 6.38, "quanta_with_the_chemical_potential_shifted_by_eV": {"-0.2": 13.5, "-0.1": 12.0, "+0.1": 8.86, "+0.2": 6.85}, "conductivity_over_the_bulk's_if_all_states_had_one_lifetime": 6.59}}, "density_of_states_at_the_chemical_potential_per_eV_and_atom_of_the_conductor": 0.174, "the_bulk's_density_of_states": 0.034, "mean_of_the_two_faces'_work_functions_eV": 5.23, "excess_energy_eV_per_atom": 0.112, "excess_energy_per_nominal_surface_J_m2": 2.51}, "PBEsol+SOC": {"lengths_scaled_by": 0.9952, "ballistic_conductance_along": {"[0001]": {"in_quanta_of_2e2_over_h_per_nm_of_width": 7.51, "per_area_of_the_cross_section_per_fOhm_m2": 0.192, "the_bulk's_per_fOhm_m2": 0.0149, "over_the_bulk's": 12.9, "quanta_with_the_chemical_potential_shifted_by_eV": {"-0.2": 10.9, "-0.1": 10.3, "+0.1": 5.56, "+0.2": 4.74}, "conductivity_over_the_bulk's_if_all_states_had_one_lifetime": 10.4}, "[1-210]": {"in_quanta_of_2e2_over_h_per_nm_of_width": 9.48, "per_area_of_the_cross_section_per_fOhm_m2": 0.242, "the_bulk's_per_fOhm_m2": 0.019, "over_the_bulk's": 12.7, "quanta_with_the_chemical_potential_shifted_by_eV": {"-0.2": 13.8, "-0.1": 12.3, "+0.1": 8.05, "+0.2": 7.35}, "conductivity_over_the_bulk's_if_all_states_had_one_lifetime": 14.3}}, "density_of_states_at_the_chemical_potential_per_eV_and_atom_of_the_conductor": 0.16, "the_bulk's_density_of_states": 0.0251}}, "agreement_on_the_conductance_per_area": {"[0001]": {"range_across_methods_as_percent_of_their_mean": 6, "it_is": "above the bulk's in every method"}, "[1-210]": {"range_across_methods_as_percent_of_their_mean": 13, "it_is": "above the bulk's in every method"}}, "inside_the_film": {"about": "In r²SCAN. The shares of the conductance along [0001] weigh each state by its projections on the atoms' spheres, which favour d orbitals.", "layers": 24, "spacings_of_the_top_layers_in_the_bulk_and_here_A": [[0.848, 0.873], [1.696, 1.668], [0.848, 0.858]], "percent_of_the_conductance_by_layer_from_the_top": [["Ta", 47.9], ["N", 3.7], ["Ta", 5.4], ["N", 0.7], ["Ta", 4.3], ["N", 0.4], ["Ta", 2.0], ["N", 0.3], ["Ta", 1.8], ["N", 0.2], ["Ta", 1.4], ["N", 0.2], ["Ta", 1.4], ["N", 0.2], ["Ta", 1.3], ["N", 0.2], ["Ta", 2.1], ["N", 0.3], ["Ta", 2.2], ["N", 0.8], ["Ta", 8.4], ["N", 0.7], ["Ta", 8.3], ["N", 5.7]], "surface_states": {"about": "States with over three quarters of their weight within 5 Å of the outermost atoms. We haven't tested which of them are topological.", "percent_of_the_conductance": 75, "percent_of_the_atoms_that_lie_there": 38}}, "structure_in_r²SCAN": {"repeat_A": [[2.8862, 0.0, 0.0], [0.0, 2.9372, 0.0]], "currents'_directions": {"[0001]": [1.0, 0.0, 0.0], "[1-210]": [0.0, -1.0, 0.0]}, "atoms_A": [["N", 1.443, 0.0, 7.63], ["Ta", 0.0, 1.469, 8.23], ["N", 1.443, 1.469, 9.994], ["Ta", 0.0, 0.0, 10.834], ["N", 1.443, 0.0, 12.544], ["Ta", 0.0, 1.469, 13.39], ["N", 1.443, 1.469, 15.098], ["Ta", 0.0, 0.0, 15.945], ["N", 1.443, 0.0, 17.649], ["Ta", 0.0, 1.469, 18.496], ["N", 1.443, 1.469, 20.199], ["Ta", 0.0, 0.0, 21.047], ["N", 1.443, 0.0, 22.748], ["Ta", 0.0, 1.469, 23.597], ["N", 1.443, 1.469, 25.298], ["Ta", 0.0, 0.0, 26.147], ["N", 1.443, 0.0, 27.847], ["Ta", 0.0, 1.469, 28.697], ["N", 1.443, 1.469, 30.396], ["Ta", 0.0, 0.0, 31.247], ["N", 1.443, 0.0, 32.946], ["Ta", 0.0, 1.469, 33.804], ["N", 1.443, 1.469, 35.472], ["Ta", 0.0, 0.0, 36.345]]}, "run_times": ["r²SCAN relaxation of a bulk crystal, in VASP, 2 runs (2 atoms): 12 to 44 s each on 16 vCPUs (AMD EPYC, Intel Xeon).", "r²SCAN bands of a bulk crystal, in VASP (2 atoms): 494 s on 16 vCPUs (AMD EPYC).", "PBEsol relaxation of a bulk crystal, in VASP, 2 runs (2 atoms): 13 to 15 s each on 16 vCPUs (Intel Xeon).", "PBEsol bands of a bulk crystal, in VASP (2 atoms): 133 s on 16 vCPUs (Intel Xeon).", "RPBE relaxation of a bulk crystal, in VASP, 2 runs (2 atoms): 20 to 30 s each on 16 vCPUs (AMD EPYC).", "RPBE bands of a bulk crystal, in VASP (2 atoms): 160 s on 16 vCPUs (AMD EPYC).", "PBEsol bands with spin–orbit coupling of a bulk crystal, in VASP (2 atoms): 772 s on 16 vCPUs (AMD EPYC).", "PBEsol relaxation of a film, in VASP, 2 runs (24 atoms): 2,375 to 4,444 s each on 16 vCPUs (AMD EPYC).", "r²SCAN relaxation of a film, in VASP (24 atoms): 6,114 s on 16 vCPUs (AMD EPYC).", "r²SCAN single point of a film, in VASP, 2 runs (24 atoms): 3,163 to 18,629 s each on 16 vCPUs (AMD EPYC, Intel Xeon).", "r²SCAN bands of a film, in VASP (24 atoms): 19,020 s on 16 vCPUs (AMD EPYC).", "r²SCAN single point of a bulk crystal, in VASP (2 atoms): 71 s on 16 vCPUs (Intel Xeon).", "PBEsol bands of a film, in VASP (24 atoms): 10,973 s on 16 vCPUs (AMD EPYC).", "PBEsol single point of a bulk crystal, in VASP (2 atoms): 18 s on 16 vCPUs (Intel Xeon).", "RPBE bands of a film, in VASP (24 atoms): 11,398 s on 16 vCPUs (AMD EPYC).", "RPBE single point of a bulk crystal, in VASP (2 atoms): 48 s on 16 vCPUs (Intel Xeon).", "PBEsol bands with spin–orbit coupling of a film, in VASP (24 atoms): 14,047 s on 16 vCPUs (AMD EPYC)."]}